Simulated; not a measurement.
{"formula": "Mg2MnSnO6", "space_group": "R3", "property": "refractive index and optical absorption", "method": {"name": "r²SCAN+U by independent particles, moved to HSE06's gap, without excitons, local fields, phonons or spin–orbit coupling", "program": "dft", "known_error": "We have no test on magnets, and in our tests on 54 other crystals with direct gaps over 1.2 eV, it missed the refractive index measured below the gap by 3% on average."}, "notes": ["In a magnet one shift for all transitions is crude, and those within an ion's own shell, which colour many such crystals, are missing.", "The onsets share the error of HSE06's gap. In our tests on 44 magnetic insulators of 3d metals, HSE06 missed the measured gap, mostly an edge of absorption, by 0.7 eV on average, and was usually too wide.", "Coordinates of k are in the reciprocal axes of the conventional cell.", "The remaining notes are on the crystal's structure and ground state.", "In our tests on oxides, the gap in r²SCAN with a U missed measured ones by 0.5 eV on average, and was about as often too wide as too narrow.", "r²SCAN+U can choose the wrong magnetic order, or give one to a crystal that really has none."], "values": {"refractive_index_at_long_wavelengths": 2.13, "electronic_permittivity": 4.54, "refractive_index_at_589_nm": 2.23, "refractive_index_at_589_nm_by_polarisation": {"across c": 2.22, "along c": 2.23}, "birefringence_at_long_wavelengths": 0.005, "birefringence_at_589_nm": 0.01, "abbe_number": 15, "onset_of_direct_absorption_at_1_per_μm_eV": 3.62, "onset_above_band_gap_eV": 0.24, "onset_of_direct_absorption_at_10_per_μm_eV": 3.79, "direct_absorption_at_589_nm_per_μm": 0, "efficiency_of_an_ideal_solar_cell_0.5_μm_thick_by_direct_absorption_percent": 0.7}, "structure": {"cell": {"a": 5.111, "c": 13.644}, "sites": [["Mg", "3a", 0, 0, 0], ["Mg", "3a", 0, 0, 0.4959], ["Mn", "3a", 0, 0, 0.7028], ["Sn", "3a", 0, 0, 0.2087], ["O", "9b", 0.0383, 0.3402, 0.7721], ["O", "9b", 0.0465, 0.6753, 0.2769]], "relaxed_in": "r²SCAN+U (U = 1.7 eV on Mn)", "starting_structure": "a calculated one from the Alexandria database"}, "ground_state": {"method": "r²SCAN+U", "program": "dft", "energy_above_hull_meV_per_atom": 63, "magnetic_order": "ferromagnetic"}, "notes_on_the_results": {"notes": ["Every transition is moved up by 1.17 eV, which makes the least direct gap 3.61 eV, as in HSE06. The band gap in HSE06 is 3.38 eV, and without phonons nothing is absorbed between the two.", "The transition across r²SCAN+U's least direct gap, at the zone-boundary point k = (0, 0.5, 1), is weak: its Kane energy 2|p|²/m is 0.06 eV, as a mean over polarisations (0.09 across c and 0.01 along c). The first transition at that point whose mean Kane energy is 1 eV or more lies 2.39 eV higher.", "The polarisations' onsets lie close together: their spread, from where one reaches 1 per μm to where all do, is 0.01 eV.", "Up to 11 eV, the mean ε₂, smoothed, has peaks of 4.5 at 4.2 eV, 5.0 at 5.5 eV and 4.9 at 6.3 eV."]}, "run_times": {"this_property": ["HSE06 single point with band energies (10 atoms, 4×4×4 k-mesh, bands at 3 k-points, spin-polarised): 27 s on 16 vCPUs (AMD EPYC).", "r²SCAN+U single point with independent-particle optics, 2 runs (10 atoms, 8×8×8 k-mesh, spin-polarised): 32 s (1 k-point for the optics, 19 empty bands) and 2.9 min (31 empty bands) on 16 vCPUs (AMD EPYC).", "Together these used 62 vCPU-minutes."]}}